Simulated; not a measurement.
{"formula": "MnGa2MoO8", "space_group": "Cmmm", "property": "band gap and magnetic moments under pressure", "method": {"name": "r²SCAN+U (U = 1.7 eV on Mn and 2.7 eV on Mo), from cells of slightly less and more volume with the shape and atoms relaxed, at 0 K", "program": "dft", "known_error": "In our tests of r²SCAN on nine mostly stiff crystals without moments, the gap's dE/d ln V was on average 1.0 eV from the measured one and its dE/dP 7 meV per GPa, though a soft crystal's error per GPa can be many times that, and those tests say nothing of a magnet's slopes."}, "notes": ["The remaining notes are on the crystal's structure and ground state.", "In our tests on oxides, the gap in r²SCAN with a U missed measured ones by 0.5 eV on average, and was about as often too wide as too narrow.", "r²SCAN+U can choose the wrong magnetic order, or give one to a crystal that really has none."], "caution": "Some of these results are doubtful; see the notes after them.", "structure": {"cell": {"a": 6.314, "b": 6.623, "c": 5.837}, "sites": [["Mn", "2a", 0, 0, 0], ["Ga", "4l", 0, 0.5, 0.2426], ["Mo", "2d", 0, 0, 0.5], ["O", "4g", 0.2971, 0, 0], ["O", "4h", 0.3037, 0, 0.5], ["O", "8n", 0, 0.1879, 0.2527]], "relaxed_in": "r²SCAN+U (U = 1.7 eV on Mn and 2.7 eV on Mo)", "starting_structure": "a calculated one from the Alexandria database"}, "values": {"gap_slope_with_pressure_meV_per_GPa": 2.5, "gap_slope_with_log_volume_eV": -0.47, "least_direct_gap_slope_with_log_volume_eV": -0.47, "log_moment_slope_with_log_volume": 0.41, "hydrostatic_bulk_modulus_GPa": 189}, "ground_state": {"method": "r²SCAN+U", "program": "dft", "energy_above_hull_meV_per_atom": 58, "band_gap_eV": 1.02, "magnetic_order": "antiferromagnetic"}, "notes_on_the_results": {"notes": ["With 2% less and more volume (steps of 0.02 in ln V), and the shape and atoms relaxed, in the same magnetic order, the pressure changes by +4.05 and −3.49 GPa, which is a bulk modulus of 189 GPa. Each 1% of volume changes a by 0.26%, b by 0.59% and c by 0.15%.", "The r²SCAN+U gap changes by +9 meV when squeezed and by −10 meV when stretched, so dE/d ln V is −0.47 eV and dE/dP is 2.5 meV per GPa.", "The gap stays direct, so the least direct gap has nearly the same slope.", "The integral of the spin density's size, which is 0.29 μB per atom, changes by −0.81% when squeezed and by +0.84% when stretched, so d ln m/d ln V is 0.41.", "A slope of under 1 eV in the volume is within the method's error, so even its sign is unsure."]}, "run_times": {"this_property": ["r²SCAN+U relaxation in a fixed cell, 9 runs (24 atoms, 144 k-points, spin-polarised): from 25 s (3 steps) to 54 s (5 steps) on 16 vCPUs (AMD EPYC), summing to 5.4 min.", "r²SCAN+U single point with band energies, 3 runs (24 atoms, 144 k-points, bands at 39 k-points, spin-polarised): 17 to 20 s each on 16 vCPUs (AMD EPYC), summing to 56 s.", "Together these used 1.7 vCPU-hours."]}}